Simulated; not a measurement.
{"formula": "In3AsO7", "space_group": "C222_1", "property": "infrared spectrum", "method": {"name": "r²SCAN, from the harmonic vibrations at Γ and the Born charges", "program": "dft", "known_error": "In our tests of r²SCAN on 200 measured infrared and Raman lines of 41 crystals, half of the frequencies were within 1.6% and nine in ten within 7%, soft ones worst, but no intensity was compared with a measurement."}, "notes": ["By symmetry, the optical modes are 14A, seen in Raman spectra alone; and 18B1 + 15B2 + 16B3, seen in both Raman and infrared spectra.", "Only a few kinds of bond are examined in naming a mode's motion, so it may also stretch others.", "The lines are at their harmonic, transverse frequencies. Stability away from Γ wasn't calculated. Intensities are areas, averaged over directions and for a mole of the formula as it's written. A relative one has the largest as 100, and is null where symmetry forbids the line. Brackets give the direction of the field that is absorbed. Only the main shares of the kinetic energy are given.", "The remaining notes are on the crystal's structure and ground state.", "The gap of an oxide of Zn, Cd, In or tetravalent Sn in r²SCAN is often half the real one."], "caution": "Some of these results are doubtful; see the notes after them.", "structure": {"cell": {"a": 7.125, "b": 9.996, "c": 7.019}, "sites": [["In", "4a", 0.0196, 0, 0], ["In", "8c", 0.2379, 0.2652, 0.7522], ["As", "4a", 0.5015, 0, 0], ["O", "4b", 0, 0.1286, 0.25], ["O", "4b", 0, 0.5493, 0.25], ["O", "4b", 0, 0.86, 0.25], ["O", "8c", 0.1825, 0.3738, 0.0256], ["O", "8c", 0.1903, 0.3768, 0.4775]], "relaxed_in": "r²SCAN", "starting_structure": "a calculated one from the Alexandria database"}, "values": {"infrared_active_lines": 49, "strongest_line_cm-1": 400, "its_intensity_km_per_mol": 1155, "total_intensity_km_per_mol": 8317, "highest_polar_longitudinal_frequency_cm-1": 860, "lines": [{"frequency_cm-1": 46, "symmetry": "B3 (∥ a)", "relative_intensity": 13, "raman_active": true, "kinetic_energy": "In 90%"}, {"frequency_cm-1": 52, "symmetry": "A", "relative_intensity": null, "raman_active": true, "kinetic_energy": "In 97%"}, {"frequency_cm-1": 53, "symmetry": "B1 (∥ c)", "relative_intensity": 0, "raman_active": true, "kinetic_energy": "In 71%, O 29%"}, {"frequency_cm-1": 97, "symmetry": "B1 (∥ c)", "relative_intensity": 0, "raman_active": true, "kinetic_energy": "In 58%, O 39%"}, {"frequency_cm-1": 97, "symmetry": "B2 (∥ b)", "relative_intensity": 2, "raman_active": true, "kinetic_energy": "In 46%, O 44%"}, {"frequency_cm-1": 115, "symmetry": "A", "relative_intensity": null, "raman_active": true, "kinetic_energy": "In 91%"}, {"frequency_cm-1": 122, "symmetry": "B2 (∥ b)", "relative_intensity": 0, "raman_active": true, "kinetic_energy": "O 54%, In 39%"}, {"frequency_cm-1": 127, "symmetry": "A", "relative_intensity": null, "raman_active": true, "kinetic_energy": "In 91%"}, {"frequency_cm-1": 132, "symmetry": "B1 (∥ c)", "relative_intensity": 0, "raman_active": true, "kinetic_energy": "In 52%, O 46%"}, {"frequency_cm-1": 141, "symmetry": "B1 (∥ c)", "relative_intensity": 0, "raman_active": true, "kinetic_energy": "In 82%, O 16%"}, {"frequency_cm-1": 152, "symmetry": "B3 (∥ a)", "relative_intensity": 33, "raman_active": true, "kinetic_energy": "In 83%, O 16%"}, {"frequency_cm-1": 156, "symmetry": "B1 (∥ c)", "relative_intensity": 0, "raman_active": true, "kinetic_energy": "In 67%, O 31%"}, {"frequency_cm-1": 178, "symmetry": "B3 (∥ a)", "relative_intensity": 18, "raman_active": true, "kinetic_energy": "In 42%, O 30%, As 28%"}, {"frequency_cm-1": 184, "symmetry": "B1 (∥ c)", "relative_intensity": 2, "raman_active": true, "kinetic_energy": "O 56%, In 27%, As 17%"}, {"frequency_cm-1": 192, "symmetry": "B1 (∥ c)", "relative_intensity": 3, "raman_active": true, "kinetic_energy": "As 35%, O 33%, In 31%"}, {"frequency_cm-1": 196, "symmetry": "B1 (∥ c)", "relative_intensity": 0, "raman_active": true, "kinetic_energy": "As 40%, O 37%, In 22%"}, {"frequency_cm-1": 200, "symmetry": "B2 (∥ b)", "relative_intensity": 31, "raman_active": true, "kinetic_energy": "In 74%, O 20%"}, {"frequency_cm-1": 207, "symmetry": "A", "relative_intensity": null, "raman_active": true, "kinetic_energy": "In 88%"}, {"frequency_cm-1": 214, "symmetry": "B3 (∥ a)", "relative_intensity": 0, "raman_active": true, "kinetic_energy": "In 95%"}, {"frequency_cm-1": 215, "symmetry": "B2 (∥ b)", "relative_intensity": 0, "raman_active": true, "kinetic_energy": "In 88%"}, {"frequency_cm-1": 220, "symmetry": "A", "relative_intensity": null, "raman_active": true, "kinetic_energy": "O 49%, As 48%"}, {"frequency_cm-1": 223, "symmetry": "B2 (∥ b)", "relative_intensity": 7, "raman_active": true, "kinetic_energy": "In 81%"}, {"frequency_cm-1": 260, "symmetry": "A", "relative_intensity": null, "raman_active": true, "kinetic_energy": "O 92%"}, {"frequency_cm-1": 261, "symmetry": "B2 (∥ b)", "relative_intensity": 3, "raman_active": true, "kinetic_energy": "In 75%, O 19%"}, {"frequency_cm-1": 295, "symmetry": "B3 (∥ a)", "relative_intensity": 7, "raman_active": true, "kinetic_energy": "O 98%"}, {"frequency_cm-1": 307, "symmetry": "B3 (∥ a)", "relative_intensity": 2, "raman_active": true, "kinetic_energy": "O 99%"}, {"frequency_cm-1": 327, "symmetry": "B1 (∥ c)", "relative_intensity": 50, "raman_active": true, "kinetic_energy": "O 67%, As 31%"}, {"frequency_cm-1": 332, "symmetry": "B2 (∥ b)", "relative_intensity": 20, "raman_active": true, "kinetic_energy": "O 51%, As 45%"}, {"frequency_cm-1": 342, "symmetry": "B2 (∥ b)", "relative_intensity": 0, "raman_active": true, "kinetic_energy": "O 57%, As 32%"}, {"frequency_cm-1": 383, "symmetry": "B3 (∥ a)", "relative_intensity": 17, "raman_active": true, "kinetic_energy": "O 97%"}, {"frequency_cm-1": 383, "symmetry": "B1 (∥ c)", "relative_intensity": 61, "raman_active": true, "kinetic_energy": "O 70%, As 24%"}, {"frequency_cm-1": 389, "symmetry": "A", "relative_intensity": null, "raman_active": true, "kinetic_energy": "O 87%"}, {"frequency_cm-1": 398, "symmetry": "B1 (∥ c)", "relative_intensity": 83, "raman_active": true, "kinetic_energy": "O 82%"}, {"frequency_cm-1": 399, "symmetry": "A", "relative_intensity": null, "raman_active": true, "kinetic_energy": "O 62%, As 36%"}, {"frequency_cm-1": 400, "symmetry": "B2 (∥ b)", "relative_intensity": 100, "raman_active": true, "kinetic_energy": "O 81%"}, {"frequency_cm-1": 407, "symmetry": "B3 (∥ a)", "relative_intensity": 0, "raman_active": true, "kinetic_energy": "O 99%"}, {"frequency_cm-1": 410, "symmetry": "A", "relative_intensity": null, "raman_active": true, "kinetic_energy": "O 88%"}, {"frequency_cm-1": 412, "symmetry": "B3 (∥ a)", "relative_intensity": 78, "raman_active": true, "kinetic_energy": "O 51%, As 40%"}, {"frequency_cm-1": 419, "symmetry": "B3 (∥ a)", "relative_intensity": 12, "raman_active": true, "kinetic_energy": "O 91%"}, {"frequency_cm-1": 439, "symmetry": "B2 (∥ b)", "relative_intensity": 0, "raman_active": true, "kinetic_energy": "O 100%"}, {"frequency_cm-1": 442, "symmetry": "A", "relative_intensity": null, "raman_active": true, "kinetic_energy": "O 96%"}, {"frequency_cm-1": 446, "symmetry": "B1 (∥ c)", "relative_intensity": 2, "raman_active": true, "kinetic_energy": "O 98%"}, {"frequency_cm-1": 461, "symmetry": "B1 (∥ c)", "relative_intensity": 15, "raman_active": true, "kinetic_energy": "O 92%"}, {"frequency_cm-1": 481, "symmetry": "B2 (∥ b)", "relative_intensity": 27, "raman_active": true, "kinetic_energy": "O 57%, As 40%"}, {"frequency_cm-1": 484, "symmetry": "B3 (∥ a)", "relative_intensity": 4, "raman_active": true, "kinetic_energy": "O 98%"}, {"frequency_cm-1": 523, "symmetry": "B1 (∥ c)", "relative_intensity": 0, "raman_active": true, "kinetic_energy": "O 98%"}, {"frequency_cm-1": 524, "symmetry": "B2 (∥ b)", "relative_intensity": 0, "raman_active": true, "kinetic_energy": "O 97%"}, {"frequency_cm-1": 530, "symmetry": "B3 (∥ a)", "relative_intensity": 2, "raman_active": true, "kinetic_energy": "O 97%"}, {"frequency_cm-1": 536, "symmetry": "A", "relative_intensity": null, "raman_active": true, "kinetic_energy": "O 100%"}, {"frequency_cm-1": 556, "symmetry": "B2 (∥ b)", "relative_intensity": 20, "raman_active": true, "kinetic_energy": "O 86%"}, {"frequency_cm-1": 557, "symmetry": "A", "relative_intensity": null, "raman_active": true, "kinetic_energy": "O 100%"}, {"frequency_cm-1": 559, "symmetry": "B1 (∥ c)", "relative_intensity": 7, "raman_active": true, "kinetic_energy": "O 95%"}, {"frequency_cm-1": 574, "symmetry": "B1 (∥ c)", "relative_intensity": 10, "raman_active": true, "kinetic_energy": "O 93%", "motion": "stretches As–O"}, {"frequency_cm-1": 577, "symmetry": "B3 (∥ a)", "relative_intensity": 26, "raman_active": true, "kinetic_energy": "O 95%"}, {"frequency_cm-1": 627, "symmetry": "B2 (∥ b)", "relative_intensity": 0, "raman_active": true, "kinetic_energy": "O 97%", "motion": "stretches As–O"}, {"frequency_cm-1": 643, "symmetry": "A", "relative_intensity": null, "raman_active": true, "kinetic_energy": "O 97%", "motion": "stretches As–O"}, {"frequency_cm-1": 649, "symmetry": "B3 (∥ a)", "relative_intensity": 0, "raman_active": true, "kinetic_energy": "O 100%", "motion": "stretches As–O"}, {"frequency_cm-1": 660, "symmetry": "B2 (∥ b)", "relative_intensity": 23, "raman_active": true, "kinetic_energy": "O 92%", "motion": "stretches As–O"}, {"frequency_cm-1": 675, "symmetry": "B3 (∥ a)", "relative_intensity": 19, "raman_active": true, "kinetic_energy": "O 96%", "motion": "stretches As–O"}, {"frequency_cm-1": 693, "symmetry": "B1 (∥ c)", "relative_intensity": 0, "raman_active": true, "kinetic_energy": "O 99%", "motion": "stretches As–O"}, {"frequency_cm-1": 752, "symmetry": "A", "relative_intensity": null, "raman_active": true, "kinetic_energy": "O 100%", "motion": "stretches As–O"}, {"frequency_cm-1": 804, "symmetry": "B1 (∥ c)", "relative_intensity": 20, "raman_active": true, "kinetic_energy": "O 97%", "motion": "stretches As–O"}, {"frequency_cm-1": 860, "symmetry": "B3 (∥ a)", "relative_intensity": 0, "raman_active": true, "kinetic_energy": "O 99%", "motion": "stretches As–O"}]}, "ground_state": {"method": "r²SCAN", "program": "dft", "energy_above_hull_meV_per_atom": 25, "magnetic_order": "none"}, "notes_on_the_results": {"notes": ["The second strongest line, at 398 cm⁻¹, is 83% as strong as the strongest, so a small error could make them change places.", "The Born charges, as means over directions and each element's atoms, are 3.49 for In, 4.90 for As and −2.19 for O. A line's dipole needn't follow from the mean Born charges, since their principal values run from −3.48 to −1.52 for O.", "In this method a strain lowers the structure's energy, so it is mechanically unstable, and these values are for it undistorted."]}, "run_times": {"this_property": ["r²SCAN DFPT Γ-point phonons, permittivity and Born charges with their ground state (22 atoms, 60 k-points, further k-points of its own for the field's response): 2.5 min on 16 vCPUs (AMD EPYC).", "r²SCAN DFPT Γ-point phonons with their ground state (22 atoms, 216 k-points): 3.0 min on 16 vCPUs (AMD EPYC).", "Together these used 89 vCPU-minutes."]}}